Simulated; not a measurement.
{"film": "amorphous InGaZnO₄", "defect": "one H in an oxygen vacancy", "method": "Plane-wave PAW DFT in VASP 6.6.1, with the potentials In_d, Ga_d_GW, Zn, O and H, at 450 eV, in a periodic amorphous cell of about 72 metal atoms, made self-consistent at the one k-point (¼, ¼, ¼). Each run begins with a rough one in PBEsol, which in a charged cell gives a BRMIX warning, as it starts from neutral atoms. Every run is a single point at a structure that r²SCAN relaxed in our DFT code, in a cell that a learned potential had quenched. A defect's structure is a minimum from a search about one site. It needn't be the lowest there, nor its charge the stable one. The cell has one defect for about 100 O, and a uniform background cancels any charge. Its O are matched to the perfect film's by the least movement, which also names any vacant site, and a distance from the defect is from the nearest of that site and its H. r²SCAN and LAK are meta-GGAs, and HSE06 is a screened hybrid. A shift is a core electron's binding energy, as XPS sees it, less its element's mean in the perfect cell. An initial-state shift has no hole, and is that of the depth of r²SCAN's 1s level, for the metals too. A shift with the hole comes from the cost in total energy of taking an electron from one atom's O 1s, In 3d, Ga 2p or Zn 2p shell and out of the cell, while the valence electrons relax, without spin, and the atoms and the other core electrons are held. That cost less the 1s level's depth is set against its mean over eight O, or two atoms of that metal, drawn at random from the perfect cell, and the difference is added to the initial-state shift. A defect's cell is aligned with the perfect one on the levels of the half of the atoms that lie furthest from the defect. The atoms described are any hydroxyl's O, the nearest metal to any H on metal and, where electrons are trapped, the nearby metal or pair of metals whose spheres gain most s electrons in r²SCAN. Beside an H, those must also match the metals that hold the electrons in our DFT code. If that leaves no O or no metal, the most changed one is added, which is that within 4 Å whose 1s level the defect moves most, up or down. In, Ga and Zn count as bonded to O within 2.65, 2.35 and 2.5 Å, and to H within 2.45, 2.2 and 2.25, and H to O within 1.3.", "film's_making": "The film is modelled by 8 cubic, periodic and stoichiometric cells of 168 atoms, with no surface and no hydrogen of their own. A learned potential cooled each from a melt, at 10 K/ps from 1,900 to 700 K, at no pressure. r²SCAN relaxed the cells to zero pressure, though a cube keeps a shear stress of about 1 GPa, and aged them: it put a vacancy (neutral, and +2) or a proton at each O, or a hydride beside each metal atom, relaxed, undid that and relaxed again, and kept any form that was over 0.04 eV lower with no O–O or metal–metal bond. A wider search can still find lower ones. A sputtered or ALD film isn't made so, and its structure may differ.", "known_errors": "An initial-state shift can have the wrong sign beside a defect: in our first 450 or so defects, r²SCAN's hole added 0.4 to 1.0 eV at a hydroxyl, and took 0.3 to 1.0 eV from a metal with trapped electrons, 0.2 ± 0.1 from a hydride's metal and 0.1 ± 0.2 from an O beside a vacancy. Beside a charged defect that was alone, with no free carriers, the shifts would be roughly 0.2 eV higher for each positive charge and lower for each negative one, which can be 100% of them, and that isn't added. The few drawn atoms leave the zero of the shifts with a hole unsure by about 0.04 eV, or 8% of a shift of 0.5 eV. In five defects' cells, a cutoff of 600 eV or four k-points moved r²SCAN's shifts by at most 0.01 eV, or 2% of their mean size. Between gases, such shifts were within about 5% of those of PySCF with all electrons, though each metal had only two or three gases. No larger cell was tried, and no second code has repeated a film.", "lab_check": "Against hydroxyls' measured O 1s shifts in eight crystalline hydroxides and oxyhydroxides, r²SCAN's were 14% (0.16 eV) off on average, mostly too small, which passes our bar of 25%. LAK's and HSE06's were 12% off. In amorphous InGaZnO₄, ZnGa₂O₄ and ZnAl₂O₄, seven separations of O 1s from a metal's line, less the same in that metal's own oxide, were 92% (0.23 eV) off in r²SCAN, which misses that bar, though the sources themselves scatter by 0.1 to 0.3 eV. The shifts of metal–metal bonds in GaSe and InSe had the right sign and were 33% too small, but are too few for a test. No shift at a vacancy or a hydride was checked.", "series": "XPS shifts: single H atoms in oxygen vacancies in amorphous InGaZnO₄", "cell": {"name": "cell 1, site 157", "atoms_with_no_defect": "In24 Ga24 Zn24 O96", "side_Å": 12.93, "film's_density_g/cm³": 5.84}, "charge": "+1", "hydrogen_is": "H on metal", "metals_about_the_vacant_site_in_the_perfect_film": "GaZn2", "atoms_within_4_Å_of_the_defect_or_described_below,_by_their_numbers_in_this_cell,_xyz_in_Å": "the vacant site: -0.21 -0.46 0.25; H 167: 0.00 0.00 0.00; Zn 62: -0.29 1.17 1.21; Ga 47: -1.11 0.53 -1.40; Zn 64: 1.16 -1.10 -1.23; O 123: -0.83 -1.32 -1.87; O 139: -1.94 1.68 0.08; O 146: 2.55 0.02 -0.37; O 91: -2.75 -1.07 0.45; Zn 58: -2.02 -1.21 2.22; O 138: -0.97 0.32 2.87; O 87: -0.20 1.66 -2.44; O 106: 0.77 2.71 1.03; In 5: -2.42 -2.67 -0.81; Zn 60: 2.92 1.06 1.31; Ga 34: -3.46 0.50 -0.19; O 99: -1.31 -3.02 2.23; O 107: -2.94 0.39 -1.95; O 95: 1.98 -2.85 -1.33; O 111: 1.78 -0.46 -3.14; Zn 54: 0.91 -0.10 3.70; Zn 48: 2.96 0.82 -2.13; O 124: 1.93 1.28 2.95; Ga 25: 0.64 0.85 -3.80", "about_this_form": ["A wider search in r²SCAN has since found a lower form at this site and charge.", "The film doesn't go back once this defect is undone, so its changes include a lasting rearrangement."], "atoms": [{"line": "O 1s of atom 87", "is": "the most changed O within 4 Å", "neighbours_(and_how_many_O_each_metal_has)": "Ga at 1.79 Å (4 O), Ga at 1.79 Å (4 O)", "from_the_defect_Å": 2.96, "in_the_perfect_film": "Ga at 1.79 Å (4 O), Ga at 1.83 Å (4 O), Zn at 1.96 Å (4 O)", "moved_from_there_Å": 1.14, "initial-state_shift_in_r²SCAN_eV": -0.57, "of_which_the_change_from_the_perfect_film_eV": -0.94, "shift_with_the_hole_eV": {"r²SCAN": -0.34, "LAK": -0.29, "HSE06": -0.34}}, {"line": "Zn 2p of atom 62", "is": "the nearest metal to an H on metal", "neighbours": "O at 1.88, 1.98 and 2.06 Å; H at 1.71 Å; nearest metal Ga at 2.81 Å", "from_the_defect_Å": 1.71, "in_the_perfect_film": "O at 1.94, 2.00, 2.05, 2.06 and 2.33 Å; nearest metal Zn at 2.98 Å", "moved_from_there_Å": 0.12, "initial-state_shift_in_r²SCAN_eV": 0.72, "of_which_the_change_from_the_perfect_film_eV": 0.85, "shift_with_the_hole_eV": {"r²SCAN": 0.39, "LAK": 0.38, "HSE06": 0.37}}], "other_atoms_within_4_Å": {"columns": "the atom (and its neighbours), its distance from the defect in Å, its initial-state shift in r²SCAN, and the change in that from the perfect film, in eV", "rows": ["Ga 47 (4 O and 1 H, was 4 O) 1.86 0.20 0.34", "Zn 64 (4 O and 1 H, was 3 O) 2.02 0.39 -0.43", "O 123 (InGaZn2, was InGaZn) 2.37 0.30 0.58", "O 139 (Ga3Zn, was Ga2Zn) 2.57 0.69 0.81", "O 146 (Zn4) 2.58 -0.29 -0.05", "O 91 (InGaZn) 2.62 0.06 0.30", "Zn 58 (4 O) 2.78 0.18 0.25", "O 138 (InZn3) 2.84 0.76 0.43", "O 106 (InGaZn, was GaZn2) 3.00 -0.42 -0.01", "In 5 (5 O) 3.30 0.09 0.17", "Zn 60 (4 O) 3.37 -0.16 -0.17", "Ga 34 (4 O) 3.42 0.19 0.36", "O 99 (Ga2Zn) 3.42 0.30 0.20", "O 107 (Ga2Zn) 3.55 0.08 0.06", "O 95 (InGaZn, was InGaZn2) 3.60 -0.04 -0.93", "O 111 (GaZn3, was In2GaZn) 3.64 0.23 -0.38", "Zn 54 (4 O) 3.65 0.23 -0.03", "Zn 48 (4 O) 3.74 -0.09 0.29", "O 124 (InZn2, was InZn3) 3.75 -0.47 -0.67", "Ga 25 (4 O) 3.95 -0.15 -0.38"]}, "initial-state_shifts_in_r²SCAN_of_the_cell's_95_O": {"mean_change_from_the_perfect_film_of_the_12_within_4_Å_eV": -0.05, "greatest_eV": {"here": 0.82, "at_the_same_sites_in_the_perfect_film": 0.9}, "number_over_+0.8_eV": {"here": 1, "at_the_same_sites_in_the_perfect_film": 1}}, "rough_addition_to_the_shifts_beside_the_defect_if_it_were_alone,_with_no_background_or_free_carriers,_as_a_point_charge_in_the_film's_calculated_static_permittivity_eV": 0.2, "mean_seconds_for_one_hole_on_16_vCPUs,_with_the_last_two_starting_from_r²SCAN's_orbitals": {"the start in PBEsol": 247, "r²SCAN": 414, "LAK": 440, "HSE06": 2687}, "run_times": ["r²SCAN ground state, with core levels and field gradients, in VASP, 2 runs (168 atoms): 577 to 784 s each on 16 vCPUs (AMD EPYC).", "single points with a core hole in r²SCAN, then LAK, then HSE06, in VASP, 2 runs (168 atoms): 3,459 to 4,118 s each on 16 vCPUs (AMD EPYC).", "LAK ground state, with core levels and field gradients, in VASP (168 atoms): 833 s on 16 vCPUs (AMD EPYC).", "HSE06 ground state, with core levels and field gradients, in VASP (168 atoms): 3,462 s on 16 vCPUs (AMD EPYC)."]}